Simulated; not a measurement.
{"formula": "Zr3Al4C6", "space_group": "R-3m", "property": "electron–phonon coupling and superconductivity", "method": {"name": "Harmonic phonons and their coupling to the electrons by linear response in r²SCAN, without spin–orbit coupling, and then the isotropic Eliashberg equations, with an assumed μ* of 0.13, the conventional value (arXiv:cond-mat/9604124), which we take at the phonons' root mean square energy", "program": "dft", "known_error": "In our tests on 39 superconductors it gave 0.3 to 5.5 times the measured transition temperature, and typically 1.3 times, on 20 its λ was typically 1.5 times the value inferred from experiment, and a few metals that hardly superconduct, or don't, got transitions of up to 12 K."}, "notes": ["The mesh of phonons stands for a supercell 13 Å wide. The electrons' smearing of 0.4 eV, with which the phonons were calculated, can hide a weak charge-density wave. For the sums over the Fermi surface, the phonons and their coupling were interpolated onto a much denser mesh.", "A transition temperature of zero means that none was found down to 0.1 K.", "The remaining notes are on the crystal's structure and ground state.", "A measured crystal that otherwise matches it is reported with a distortion to a lower symmetry, which the calculated one lacks."], "caution": "Some of these results are doubtful; see the notes after them.", "values": {"electron_phonon_coupling_lambda": 0.22, "lambda_by_the_element_that_moves": {"Zr": 0.06, "Al": 0.06, "C": 0.1}, "three_lowest_branches_share_of_lambda_percent": 11, "most_strongly_coupled_share_of_the_zone_that_gives_half_of_lambda_percent": 19, "superconducting_temperature_K": 0.0, "superconducting_temperature_at_other_mu_star_K": {"0.10": 0, "0.16": 0}, "superconducting_temperature_anisotropic_K": 0.0, "sommerfeld_coefficient_with_phonon_enhancement_mJ_per_K2_per_mol_of_formula_units": 5.6, "states_of_both_spins_at_fermi_level_per_eV_per_atom": 0.15, "plasma_energy_eV": 2.5, "root_mean_square_fermi_speed_1e6_m_per_s": 0.45, "coupling_weighted_logarithmic_mean_phonon_energy_meV": 39, "coupling_weighted_root_mean_square_phonon_energy_meV": 52, "lambda_times_mean_square_phonon_energy_meV2": 600, "phonon_energy_below_which_half_of_lambda_lies_meV": 51, "highest_phonon_energy_meV": 100}, "structure": {"cell": {"a": 3.34, "c": 49.188}, "sites": [["Zr", "3a", 0, 0, 0], ["Zr", "6c", 0, 0, 0.3885], ["Al", "6c", 0, 0, 0.148], ["Al", "6c", 0, 0, 0.2314], ["C", "6c", 0, 0, 0.0837], ["C", "6c", 0, 0, 0.192], ["C", "6c", 0, 0, 0.3055]], "relaxed_in": "r²SCAN", "starting_structure": "a measured one from the Crystallography Open Database"}, "ground_state": {"method": "r²SCAN", "program": "dft", "energy_above_hull_meV_per_atom": 33, "magnetic_order": "none"}, "notes_on_the_results": {"notes": ["With an eighth of the points on the mesh for the Fermi surface, λ comes out 7% lower. That is usually mostly the coarser mesh's own error, and no error bar. The full mesh's density of states is within 3% of the converged one. The phonons' own mesh wasn't refined. At q = (0, 0, 1.5) and q = (0.5, 0, 0.5) in the reciprocal axes of the cell that is given, where a distortion would double the primitive cell, the phonons are merely interpolated, so an instability there could be missed.", "The remaining notes are on the crystal's structure and ground state.", "The crystal's relaxation began in space group R3m with 13 atoms in the primitive cell, and ended within 0.03 Å of the higher symmetry of space group R-3m."]}, "run_times": {"this_property": ["r²SCAN single point, 2 runs (13 atoms): 7 s (64 k-points) and 15 s (625 k-points) on 4 vCPUs (AMD EPYC).", "r²SCAN relaxation (13 atoms, 242 k-points, 4 steps): 7 s on 16 vCPUs (AMD EPYC).", "r²SCAN DFPT electron–phonon coupling with its ground state, Boltzmann resistivity and Eliashberg equations (13 atoms, 128 k-points, 16-point q-mesh, 3,456-point fine k- and q-mesh): 81 min on 60 vCPUs (Intel Xeon).", "Together these used 81 vCPU-hours."]}}